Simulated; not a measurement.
{"formula": "CoHfCl6", "space_group": "C2/c", "property": "magnetic ground state among collinear orders", "method": {"name": "r²SCAN+U+rVV10 (U = 2.3 eV on Co)", "program": "dft", "known_error": "On oxides and halides with a U in our tests, it told rightly whether a magnet has a net moment or is an antiferromagnet in 158 of 184, missed measured ordered moments by 0.3 μB on average, and gave an order to 10 of 11 that really have none. Its competing phases and elements may have used any of our builds. Put on one zero, their energies agreed within 0.13 meV per atom in nine of ten, but about one magnetic run in fifty ended in another state."}, "notes": ["The moments are spins alone, and a site's is that within a sphere whose radius is about 0.4 of its atom's shortest bond.", "A label such as Cl2 counts that element's sites, in the structure's order.", "The values with spin–orbit coupling rest on a further run, with no atom moved and the spins started along c. All the others leave it out.", "The crystal's structure is within 0.1 Å of space group P-31c.", "In our tests on five chlorides and bromides, the gap in r²SCAN with a U was up to 1.5 eV too narrow.", "With a U, an order of the d orbitals can distort a crystal far more than it really does."], "caution": "Some of these results are doubtful; see the notes after them.", "structure": {"cell": {"a": 6.195, "b": 10.77, "c": 11.713, "beta": 90.37}, "sites": [["Co", "4e", 0, 0.0013, 0.25], ["Hf", "4e", 0, 0.3334, 0.25], ["Cl", "8f", 0.145, 0.1674, 0.3712], ["Cl", "8f", 0.1759, 0.1571, 0.8689], ["Cl", "8f", 0.1772, 0.4912, 0.3697]], "relaxed_in": "r²SCAN+U+rVV10 (U = 2.3 eV on Co)", "starting_structure": "a calculated one, made by putting other elements into a structure from the Materials Project or the Crystallography Open Database and relaxing it with the learned potential PET-OMat"}, "values": {"magnetic_order": "antiferromagnetic", "kind_of_order_is_decided_in_this_method": true, "net_moment_μB_per_formula_unit": 0.0, "site_moments_μB": {"Co": [2.67, -2.67], "Cl2": [0.04, -0.04], "Cl3": [0.04, -0.04], "Cl1": [0.04, -0.04]}, "with_spin_orbit": {"sizes_of_spin_moments_μB": {"Co": 2.67}}, "without_it_on_the_same_k_points": {"sizes_of_spin_moments_μB": {"Co": 2.67}}, "list_of_orders": [{"order": "the ground state's order (spins opposed in all of the Co–Co pairs at 5.86 Å, none at 6.20 Å and none at 6.21 Å)", "energy_meV_per_magnetic_atom": -0.5}, {"order": "spins opposed in none of the Co–Co pairs at 5.86 Å, none at 6.20 Å and all at 6.21 Å", "energy_meV_per_magnetic_atom": -0.5}, {"order": "spins opposed in none of the Co–Co pairs at 5.86 Å, all at 6.20 Å and half at 6.21 Å", "energy_meV_per_magnetic_atom": -0.4}, {"order": "spins opposed in half of the Co–Co pairs at 5.86 Å, all at 6.20 Å and half at 6.21 Å", "energy_meV_per_magnetic_atom": -0.4}, {"order": "parallel spins", "energy_meV_per_magnetic_atom": 0}]}, "ground_state": {"method": "r²SCAN+U+rVV10", "program": "dft", "energy_above_hull_meV_per_atom": 0}, "notes_on_the_results": {"notes": ["By their coarse meshes of k-points, the list's energies can be several meV off.", "The lowest orders that were compared lie within 1 meV per magnetic atom of each other, so in this method the crystal would order only below about 10 K, if at all, unless other pairs of spins couple more strongly.", "The crystal's relaxation began in space group P-31c with 16 atoms in the primitive cell, and didn't keep that symmetry.", "Spins are opposed in all of the Co–Co pairs at 5.86 Å and in none at 6.20 Å. The spins form alternating (001) layers, 5.9 Å apart.", "This is the lowest state found from 15 collinear starts. The list's distances and energies, per Co, are from rougher runs with fewer k-points, on the structure relaxed from parallel spins. With the full k-points, and relaxed only where that promised a gain, this state lies 0.5 meV per Co below parallel spins. Relaxing this order promised next to no gain, so its structure is the one to which the parallel start relaxed. The list leaves out further states, from −0.4 up.", "The electrons with a U may settle in several states, and this is the lowest that a search found in this cell. The orbitals with a U have less symmetry than the starting structure, and the atoms were free to follow. A run that starts from free atoms' orbitals, with high parallel spins, ends instead in a metal. That lies 117 meV per atom above the lowest state that a search of the orbitals finds, with both on a starting guess that a learned potential had relaxed and DFT hadn't."]}}